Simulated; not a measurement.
{"film": "amorphous In₂O₃", "defect": "an oxygen vacancy", "method": "Plane-wave PAW DFT in VASP 6.6.1, with the potentials In_d, Ga_d_GW, Zn, O and H, at 450 eV, in a periodic amorphous cell of about 72 metal atoms, made self-consistent at the one k-point (¼, ¼, ¼). Each run begins with a rough one in PBEsol, which in a charged cell gives a BRMIX warning, as it starts from neutral atoms. Every run is a single point at a structure that r²SCAN relaxed in our DFT code, in a cell that a learned potential had quenched. A defect's structure is a minimum from a search about one site. It needn't be the lowest there, nor its charge the stable one. The cell has one defect for about 100 O, and a uniform background cancels any charge. Its O are matched to the perfect film's by the least movement, which also names any vacant site, and a distance from the defect is from the nearest of that site and its H. r²SCAN and LAK are meta-GGAs, and HSE06 is a screened hybrid. A quadrupole coupling, as NMR sees it, is C_Q = eQV_zz/h, where V_zz is the largest principal value in size of the electric field gradient at the nucleus, with the atoms at rest and no spin. η is that tensor's asymmetry, from 0 to 1, and near 1 the sign of C_Q means little. Q is 2.85783 for ²H, −25.58 for ¹⁷O, 772 for ¹¹⁵In, 107 for ⁷¹Ga and 122 for ⁶⁷Zn, in mb (Pyykkö, Mol. Phys. 116, 1328, 2018), the last good to 8%. The cores are frozen, so their polarisation is left out. The atoms described are any H, any hydroxyl's O, the nearest metal to any H on metal and, where electrons are trapped, the nearby metal or pair of metals whose spheres gain most s electrons in r²SCAN. Beside an H, those must also match the metals that hold the electrons in our DFT code. If that leaves no O or no metal, the most changed one is added, which is that within 4 Å whose 1s level the defect moves most, up or down. In, Ga and Zn count as bonded to O within 2.65, 2.35 and 2.5 Å, and to H within 2.45, 2.2 and 2.25, and H to O within 1.3.", "film's_making": "The film is modelled by 7 cubic, periodic and stoichiometric cells of 180 atoms, with no surface and no hydrogen of their own. A learned potential cooled each from a melt, at 30 K/ps from 1,900 to 700 K, at no pressure. Most compositions were cooled more slowly, but those like this one then tend to crystallise. 5 more of this film's cells were dropped for beginning to crystallise. r²SCAN relaxed the cells to zero pressure, though a cube keeps a shear stress of about 1 GPa, and aged them: it put a vacancy (neutral, and +2) or a proton at each O, or a hydride beside each metal atom, relaxed, undid that and relaxed again, and kept any form that was over 0.04 eV lower with no O–O or metal–metal bond. A wider search can still find lower ones. A sputtered or ALD film isn't made so, and its structure may differ.", "known_errors": "Against PySCF's r²SCAN with all electrons in 11 small molecules, the gradients at In, Ga and Zn were on average 10 to 12% too small with the usual potentials, and 2 to 4% with semicore ones, which free the next s and p shells. With either they were about 4% too small at O, and 3% too large at H. In four cells of amorphous InGaZnO₄, semicore potentials raised In's by 10%, Ga's by 9% and Zn's by 4%. No value here is corrected for that. In five defects' cells with the usual potentials, a cutoff of 600 eV or four k-points moved an element's in r²SCAN by under 1% on average. No larger cell was tried, and no second code has repeated a film.", "lab_check": "Against seven measured couplings of Zn, Ga and O in crystalline oxides and hydroxides, r²SCAN's median miss was 20%, which misses our bar of 15%, LAK's 20% and HSE06's 18%. r²SCAN's were 20 to 26% too small at three Ga, 43% at the one Zn, and up to 17% too large at three O. With semicore potentials, which we tried afterwards, its median miss was 18%. We found none at In or H, or in a film.", "series": "Quadrupole couplings: oxygen vacancies in amorphous In₂O₃", "cell": {"name": "cell 6, site 162", "atoms_with_no_defect": "In72 O108", "side_Å": 13.45, "film's_density_g/cm³": 6.77}, "charge": "+2", "metals_about_the_vacant_site_in_the_perfect_film": "In3", "atoms_within_4_Å_of_the_defect_or_described_below,_by_their_numbers_in_this_cell,_xyz_in_Å": "the vacant site: 0.00 0.00 0.00; O 134: 0.18 0.18 1.60; In 0: 0.74 -1.75 0.77; In 50: -1.55 1.16 1.03; In 40: 0.82 1.61 -1.63; O 162: -0.78 2.24 -0.58; O 100: -0.32 -2.23 -0.94; In 17: -2.05 -1.28 -1.47; O 122: -0.82 0.10 -2.76; O 112: -2.90 0.26 -0.35; O 130: 2.65 -1.29 -0.57; O 76: 2.61 1.65 -0.52; In 38: 3.22 0.21 0.89; O 109: -0.74 -2.66 2.03; O 88: 2.31 -1.28 2.24; O 158: -2.79 -0.01 2.41; In 35: 1.28 0.17 3.51; O 157: 1.92 0.62 -3.19", "nuclei": [{"nucleus": "¹⁷O of atom 162", "is": "the most changed O within 4 Å", "neighbours_(and_how_many_O_each_metal_has)": "In at 2.01 Å (5 O), In at 2.08 Å (5 O), In at 2.09 Å (5 O)", "from_the_defect_Å": 2.44, "in_the_perfect_film": "In at 2.03 Å (5 O), In at 2.06 Å (6 O), In at 2.12 Å (6 O)", "moved_from_there_Å": 0.24, "in_the_perfect_film_in_r²SCAN": {"C_Q_MHz": 5.6, "η": 0.18}, "C_Q_MHz": {"r²SCAN": 6.53, "LAK": 6.02, "HSE06": 6.81}, "η": {"r²SCAN": 0.34, "LAK": 0.35, "HSE06": 0.34}}, {"nucleus": "¹¹⁵In of atom 40", "is": "the most changed metal within 4 Å", "neighbours": "O at 2.01, 2.10, 2.15, 2.22 and 2.51 Å; nearest metal In at 3.15 Å", "from_the_defect_Å": 2.44, "in_the_perfect_film": "O at 2.06, 2.12, 2.16, 2.22, 2.39 and 2.44 Å; nearest metal In at 3.25 Å", "moved_from_there_Å": 0.32, "in_the_perfect_film_in_r²SCAN": {"C_Q_MHz": -217, "η": 0.56}, "C_Q_MHz": {"r²SCAN": -342, "LAK": -338, "HSE06": -361}, "η": {"r²SCAN": 0.68, "LAK": 0.69, "HSE06": 0.68}}], "other_atoms_within_4_Å": {"columns": "the atom (and its neighbours), its distance from the defect in Å, C_Q in MHz in the perfect film in r²SCAN, the same here in r²SCAN, LAK and HSE06, and η here in r²SCAN", "rows": ["O 134 (In3, was In4) 1.62 2.82 4.53 4.18 4.79 0.15", "In 0 (6 O) 2.05 146 -169 -168 -178 0.43", "In 50 (5 O, was 6 O) 2.20 -157 -88 -87 -91 0.86", "O 100 (In3) 2.44 4.57 5.74 5.30 6.02 0.12", "In 17 (5 O) 2.83 228 -164 -164 -174 0.51", "O 122 (In4) 2.88 -2.35 2.61 2.39 2.80 0.71", "O 112 (In4) 2.94 2.68 2.73 2.59 2.82 0.20", "O 130 (In4) 3.00 2.71 2.64 2.41 2.85 0.93", "O 76 (In3) 3.13 6.41 6.68 6.25 6.95 0.35", "In 38 (5 O) 3.35 106 150 149 156 0.57", "O 109 (In4, was In3) 3.42 3.85 3.12 2.85 3.34 0.38", "O 88 (In4) 3.46 -3.17 -3.06 -2.94 -3.21 0.23", "O 158 (In4) 3.68 2.07 1.25 1.22 1.29 0.56", "In 35 (6 O) 3.74 182 138 136 144 0.94", "O 157 (In4) 3.77 1.82 -1.36 -1.31 -1.42 0.78"]}, "run_times": ["r²SCAN ground state, with core levels and field gradients, in VASP, 2 runs (179 to 180 atoms): 550 to 808 s each on 16 vCPUs (AMD EPYC).", "LAK ground state, with core levels and field gradients, in VASP (179 atoms): 742 s on 16 vCPUs (AMD EPYC).", "HSE06 ground state, with core levels and field gradients, in VASP (179 atoms): 2,844 s on 16 vCPUs (Intel Xeon)."]}